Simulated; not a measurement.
{"subject": "Diffusion of one Au adatom at a close-packed step of Mo(110)", "series": ["Adatoms at a close-packed step of Mo(110), in which the adatom changes", "Au adatoms at a close-packed step of metals' bcc (110) faces, in which the substrate's metal changes"], "substrate": "The cell has Mo₈₀ and one adatom, in 10.89 × 11.76 Å at 90°, and is 24.7 Å high. It was cut from the bcc crystal (a = 3.143 Å in r²SCAN+rVV10), with close-packed rows along x, and its lowest 40 atoms are held. The slab is the vicinal (5 4 1) face, whose straight steps have no kinks and lie only four or five rows apart. The clean slab was relaxed in each semilocal method, also from one random shake, which found nothing lower by over 0.02 eV. No other reconstruction was tried, whatever the real face does.", "method": {"r²SCAN+rVV10": "Plane-wave PAW in the DFT code, with a cutoff of 450 eV (the middle of a smooth one), 3 × 3 k-points centred on Γ, Gaussian smearing of 0.15 eV extrapolated to zero, and a dipole correction. Sites and saddles were run without spin, unless a test of each found a lower magnetic state. Each site and saddle is converged to 0.03 eV/Å on DFT's own forces, and each saddle's DFT curvature along its path is negative or nearly zero, unless a doubt says otherwise. Forces had an SCF tolerance of 1e-6 eV an atom, which is looser than the default. Each energy had the default, and the program's search for lower electronic states. In a magnetic slab that search keeps the order of the slab's moments.", "PBEsol": "Converged in the same way at its own lattice constant (-0.4%), with a cutoff of 420 eV. Its points began at r²SCAN+rVV10's, and it had no search of its own for other sites or paths.", "RPBE": "Converged in the same way at its own lattice constant (+1.0%), with a cutoff of 420 eV. r²SCAN+rVV10's points didn't give its barriers, so it had a search of its own, from those paths.", "search": "The learned potential PET-MAD-S v1.6.0 and then PET-OMat-S v1.0.0, corrected to this case's 34 r²SCAN+rVV10 points, proposed the structures. From 25 unlike places it found 5 sites and traced 6 paths between sites, and 4 exchanges with one surface atom, of which DFT followed the lowest if it came within about 0.6 eV of the hops. Every energy here is DFT's, but which sites a saddle joins, and the stability of each point in other directions, rest on that corrected potential. An exchange that DFT didn't follow can still end far below the adatom's lowest site.", "left_out": "The energies have no zero-point or thermal part, and no spin–orbit coupling. The cell is neutral, and the surface has no defects but those named."}, "known_errors": ["Against 5 measured barriers along steps, r²SCAN+rVV10's median error is 35% (0.27 eV), and against 10 measured Ehrlich–Schwoebel barriers it is 0.15 eV (120% of their mean size), with 0.68 eV the worst. PBEsol's are 39% and 136%, and RPBE's 30% and 98%. Always guessing the median measured value would err by 18% and 0.05 eV (44%), so both miss our marks. It was noticed afterwards that one measured descent probably counts from a trap at the step's brink. Counted so, r²SCAN+rVV10's median error falls to 0.10 eV (85%), which still misses. Real steps have kinks, at which descent can be easier. On flat faces, mostly of metals, r²SCAN+rVV10's barriers have a median error of 26% against 87 measurements, which misses our mark of 20%.", "Against 26 measured adsorption energies of metal atoms, nearly all on metals, r²SCAN+rVV10's median error is 26% (0.53 eV; always guessing the measured median gives 15%), and it binds too strongly in 21. That misses our mark of 10%.", "A harder search from other starts, begun on another potential, was made for 7 random cases of this sort (1 slower one had not ended, and may do worse). It changed none of 27 barriers by over 0.03 eV, and 1 more had a value in only one of the searches. Rearranged structures are only met by chance, and it met one over 0.1 eV below the usual search's lowest in none of those cases.", "In 4 random cases at steps, one more layer with a finer k-mesh and more vacuum changed barriers by a mean of 0.02 eV (4% of their mean size) and at most 0.05 eV, and adsorption energies by a mean of 0.01 eV (1% or less of their mean size) and at most 0.01 eV. It changed one case's Ehrlich–Schwoebel barriers by more, from +0.09 to -0.06 eV by a hop, and from -0.07 to -0.16 by exchange. Wider terraces weren't tried. "], "meanings": "An adsorption energy is from the clean slab and the free atom, and is negative where the atom binds. The terrace's hop runs along the step, between the first and second rows behind the edge's own. A barrier for descending counts from the lowest site at the brink, or from the terrace's if the brink has none. An Ehrlich–Schwoebel barrier is the descent's saddle less that of the terrace's hop. In an exchange the adatom takes the place of an atom of the edge, and pushes it out to the step's foot. Exchange on the terrace and along the foot isn't covered, though on some (100) faces it is the terrace's easier move.", "doubts": ["Some of these results are doubtful; see the notes after them."], "energies_eV": {"barrier for hopping on the terrace": {"r²SCAN+rVV10": 0.222, "PBEsol": 0.222, "RPBE": 0.159}, "barrier for hopping along the step's foot": {"r²SCAN+rVV10": 0.275, "PBEsol": 0.275, "RPBE": 0.194}, "barrier for descending by a hop": {"r²SCAN+rVV10": 0.302, "PBEsol": 0.337, "RPBE": 0.202}, "Ehrlich–Schwoebel barrier, by a hop": {"r²SCAN+rVV10": 0.121, "PBEsol": 0.14, "RPBE": 0.042}, "energy at the step's foot, from the terrace": {"r²SCAN+rVV10": -0.464, "PBEsol": -0.49, "RPBE": -0.272}, "adsorption energy at the step's foot": {"r²SCAN+rVV10": -4.55, "PBEsol": -4.506, "RPBE": -3.374}}, "agreement_between_methods": ["The barrier for hopping along the step's foot spans 0.081 eV among these 3 methods, or 33% of their mean size.", "The adsorption energy at the step's foot spans 1.176 eV among these 3 methods, or 28% of their mean size.", "They agree on the sign of each energy that more than one of them gives."], "rates_per_second": {"about": "At 25, 100, 250 and 400 °C, for crossing one copy of that saddle from the site that its barrier counts from, by transition-state theory with no tunnelling or recrossing. Every method takes r²SCAN+rVV10's prefactors, which treat the adatom alone, on a held slab, as a quantum harmonic oscillator. The prefactors haven't been checked against measurements, and an error of 0.1 eV in a barrier changes a rate 49-fold at 25 °C and 5.6-fold at 400 °C.", "hopping on the terrace": {"prefactor": "7.5e11, 7.5e11, 7.5e11, 7.5e11 (from vibrations of 0.8, 1.9 and 3.4 THz at the site, and 1.9 and 3.5 THz across the saddle)", "note": "The barrier is under 3 kT from 400 °C in RPBE. The motion is then no longer by separate hops, and the rate is only a scale.", "r²SCAN+rVV10": "1.3e8, 7.6e8, 5.5e9, 1.6e10", "PBEsol": "1.3e8, 7.6e8, 5.5e9, 1.6e10", "RPBE": "1.5e9, 5.4e9, 2.2e10, 4.9e10", "fastest_over_slowest": "12, 7.1, 4, 3"}, "hopping along the step's foot": {"prefactor": "1.1e12, 1.1e12, 1.1e12, 1.1e12 (from vibrations of 1.3, 2.1 and 3.2 THz at the site, and 2.3 and 3.2 THz across the saddle)", "r²SCAN+rVV10": "2.5e7, 2.2e8, 2.5e9, 9.8e9", "PBEsol": "2.5e7, 2.2e8, 2.5e9, 9.8e9", "RPBE": "5.9e8, 2.7e9, 1.5e10, 4.0e10", "fastest_over_slowest": "23, 12, 6, 4"}, "descending by a hop": {"prefactor": "8.7e11, 8.7e11, 8.7e11, 8.7e11 (from vibrations of 0.9, 1.7 and 3.4 THz at the site, and 1.8 and 3.5 THz across the saddle)", "r²SCAN+rVV10": "6.8e6, 7.2e7, 1.1e9, 4.8e9", "PBEsol": "1.7e6, 2.4e7, 4.9e8, 2.6e9", "RPBE": "3.3e8, 1.6e9, 9.8e9, 2.7e10", "fastest_over_slowest": "1.9e2, 67, 20, 10"}}, "sites_and_saddles_in_r²SCAN+rVV10": {"terrace site": {"nearest_neighbours_A": "1 Mo at 2.67, 1 Mo at 2.68, 1 Mo at 2.84", "distance_beyond_the_edge's_row_A": -3.58, "height_over_the_edge's_row_A": 2.2, "most_displaced_atom_of_the_slab": "Mo, by 0.08 Å", "adatom's_Bader_charge_e": -0.58, "adatom's_Hirshfeld_moment_muB": 0.0, "cell's_moment_muB": 0.98, "change_in_the_work_function_eV": -0.09, "atoms_around_the_adatom_A": "Au 0.00 0.00 0.00; Mo -1.19 -1.50 -1.87; Mo 0.66 1.09 -2.36; Mo 1.61 -1.47 -1.81; Mo -2.08 1.05 -2.30; Mo -0.26 -3.93 -1.48; Mo -0.27 -0.65 -4.17; Mo 3.38 1.04 -2.34"}, "saddle on the terrace": {"energy_over_the_terrace_site_eV": 0.222, "nearest_neighbours_A": "2 Mo at 2.63", "distance_beyond_the_edge's_row_A": -3.75, "height_over_the_edge's_row_A": 2.3, "most_displaced_atom_of_the_slab": "Mo, by 0.10 Å", "adatom's_Bader_charge_e": -0.55, "adatom's_Hirshfeld_moment_muB": 0.0, "cell's_moment_muB": 0.98, "change_in_the_work_function_eV": -0.1, "adatom's_rough_share_of_the_motion_along_the_path": 0.98, "atoms_around_the_adatom_A": "Au 0.00 0.00 0.00; Mo 0.55 -1.71 -1.91; Mo -0.50 0.89 -2.42; Mo -2.25 -1.64 -1.94; Mo 2.28 0.83 -2.39; Mo -3.18 0.85 -2.40; Mo 3.22 -1.65 -1.93"}, "site at the brink": {"energy_over_the_terrace_site_eV": 0.042, "nearest_neighbours_A": "1 Mo at 2.70, 1 Mo at 2.71, 1 Mo at 2.80", "distance_beyond_the_edge's_row_A": -0.93, "height_over_the_edge's_row_A": 2.18, "most_displaced_atom_of_the_slab": "Mo, by 0.06 Å", "adatom's_Bader_charge_e": -0.59, "adatom's_Hirshfeld_moment_muB": 0.0, "cell's_moment_muB": 1.11, "change_in_the_work_function_eV": -0.02, "atoms_around_the_adatom_A": "Au 0.00 0.00 0.00; Mo -1.29 -1.34 -1.97; Mo 0.59 1.19 -2.36; Mo 1.54 -1.32 -1.93; Mo -2.13 1.15 -2.33; Mo -0.38 -0.57 -4.17; Mo 3.32 1.14 -2.37"}, "saddle of the descent by a hop": {"energy_over_the_terrace_site_eV": 0.343, "nearest_neighbours_A": "1 Mo at 2.63, 1 Mo at 2.64", "distance_beyond_the_edge's_row_A": 1.06, "height_over_the_edge's_row_A": 2.02, "most_displaced_atom_of_the_slab": "Mo, by 0.09 Å", "adatom's_Bader_charge_e": -0.51, "adatom's_Hirshfeld_moment_muB": 0.0, "cell's_moment_muB": 1.05, "change_in_the_work_function_eV": -0.01, "adatom's_rough_share_of_the_motion_along_the_path": 1.0, "atoms_around_the_adatom_A": "Au 0.00 0.00 0.00; Mo 1.42 0.63 -2.12; Mo -1.40 0.65 -2.15; Mo 0.45 -1.11 -3.89; Mo 0.45 3.11 -2.60; Mo 4.02 0.65 -2.18; Mo -2.27 3.13 -2.58; Mo -0.50 1.41 -4.40; Mo -2.28 -1.12 -3.89; Mo -4.06 0.66 -2.18"}, "site at the step's foot": {"energy_over_the_terrace_site_eV": -0.464, "nearest_neighbours_A": "1 Mo at 2.66, 2 Mo at 2.79, 1 Mo at 3.00, 1 Mo at 3.11, 1 Mo at 3.16", "distance_beyond_the_edge's_row_A": 2.58, "height_over_the_edge's_row_A": 0.1, "most_displaced_atom_of_the_slab": "Mo, by 0.09 Å", "adatom's_Bader_charge_e": -0.72, "adatom's_Hirshfeld_moment_muB": 0.0, "cell's_moment_muB": 1.0, "change_in_the_work_function_eV": 0.05, "atoms_around_the_adatom_A": "Au 0.00 0.00 0.00; Mo 0.95 0.75 -2.37; Mo -0.91 -1.82 -1.90; Mo -0.95 2.56 -0.56; Mo -1.84 0.72 -2.26; Mo 1.81 2.46 -0.57; Mo 1.81 -1.76 -1.89"}, "saddle along the step's foot": {"energy_over_the_terrace_site_eV": -0.189, "nearest_neighbours_A": "1 Mo at 2.69, 1 Mo at 2.71, 1 Mo at 2.73", "distance_beyond_the_edge's_row_A": 2.68, "height_over_the_edge's_row_A": 0.22, "most_displaced_atom_of_the_slab": "Mo, by 0.05 Å", "adatom's_Bader_charge_e": -0.62, "adatom's_Hirshfeld_moment_muB": 0.0, "cell's_moment_muB": 1.03, "change_in_the_work_function_eV": 0.02, "adatom's_rough_share_of_the_motion_along_the_path": 0.97, "atoms_around_the_adatom_A": "Au 0.00 0.00 0.00; Mo -0.75 0.80 -2.46; Mo 0.23 -1.74 -2.06; Mo 0.24 2.62 -0.72; Mo 2.02 0.80 -2.43; Mo -2.50 -1.70 -2.04; Mo -2.50 2.57 -0.71; Mo 2.91 2.58 -0.71; Mo 2.94 -1.70 -2.05"}}, "clean_surface": {"work_function_eV": {"r²SCAN+rVV10": 4.47, "PBEsol": 4.47, "RPBE": 4.2}, "largest_Hirshfeld_moment_of_an_atom_muB": {"r²SCAN+rVV10": 0.27, "PBEsol": 0.0, "RPBE": 0.0}}, "free_atom": {"moment_muB": {"r²SCAN+rVV10": 1.0, "PBEsol": 1.0, "RPBE": 1.0}}, "notes_on_the_results": {"doubts": ["The clean slab is magnetic in r²SCAN+rVV10 (up to 0.27 μB on an atom), but not in PBEsol and RPBE. That magnetism may be an error of the functional, which its values then carry."]}, "run_times": ["r²SCAN+rVV10 relaxation of a bulk metal in the DFT code (1 atoms): 9 s on 8 vCPUs (AMD EPYC).", "r²SCAN+rVV10 relaxation of a clean slab (80 atoms): 1,062 s on 16 vCPUs (AMD EPYC).", "search for sites and paths on the learned potential PET-MAD-S v1.6.0 (81 atoms): 520 s on 8 vCPUs (AMD EPYC).", "r²SCAN+rVV10 single points that steer the search in the DFT code, 5 runs (81 atoms): 85 to 480 s each on 16 vCPUs (AMD EPYC, AMD EPYC 9755, Intel Xeon).", "search for sites and paths on the learned potential PET-OMat-S v1.0.0, corrected to the DFT points so far, 8 runs (81 atoms): 112 to 421 s each on 8 vCPUs (AMD EPYC, Intel Xeon).", "r²SCAN+rVV10 points that settle a minimum, and its search for lower states, in the DFT code, 4 runs (81 atoms): 1,311 to 3,449 s each on 16 vCPUs (AMD EPYC, AMD EPYC 9755, Intel Xeon 6975P-C).", "r²SCAN+rVV10 points that settle a saddle, and its search for lower states, in the DFT code, 3 runs (81 atoms): 1,456 to 3,292 s each on 16 vCPUs (AMD EPYC, Intel Xeon, Intel Xeon 6975P-C).", "r²SCAN+rVV10 single point of a clean slab, with the search for lower states, in the DFT code (80 atoms): 1,233 s on 16 vCPUs (AMD EPYC).", "r²SCAN+rVV10 states of a free atom in the DFT code (1 atoms): 21 s on 8 vCPUs (AMD EPYC).", "r²SCAN+rVV10 single points for the adatom's vibrations in the DFT code, 6 runs (81 atoms): 946 to 1,782 s each on 16 vCPUs (AMD EPYC, AMD EPYC 9755, Intel Xeon).", "PBEsol relaxation of a bulk metal in the DFT code (1 atoms): 7 s on 8 vCPUs (AMD EPYC).", "PBEsol relaxation of a clean slab, 2 runs (80 atoms): 63 to 334 s each on 16 vCPUs (AMD EPYC).", "PBEsol single point of a clean slab, with the search for lower states, in the DFT code (80 atoms): 290 s on 16 vCPUs (AMD EPYC).", "PBEsol states of a free atom in the DFT code (1 atoms): 10 s on 8 vCPUs (AMD EPYC).", "PBEsol points that settle a saddle, and its search for lower states, in the DFT code, 3 runs (81 atoms): 666 to 880 s each on 16 vCPUs (AMD EPYC 9755, Intel Xeon, Intel Xeon 6975P-C).", "PBEsol points that settle a minimum, and its search for lower states, in the DFT code, 3 runs (81 atoms): 308 to 505 s each on 16 vCPUs (AMD EPYC, Intel Xeon 6975P-C).", "RPBE relaxation of a bulk metal in the DFT code (1 atoms): 7 s on 8 vCPUs (AMD EPYC).", "RPBE relaxation of a clean slab, 2 runs (80 atoms): 54 to 359 s each on 16 vCPUs (AMD EPYC).", "RPBE single point of a clean slab, with the search for lower states, in the DFT code (80 atoms): 329 s on 16 vCPUs (AMD EPYC).", "RPBE states of a free atom in the DFT code (1 atoms): 9 s on 8 vCPUs (AMD EPYC).", "RPBE points that settle a saddle, and its search for lower states, in the DFT code, 4 runs (81 atoms): 763 to 1,437 s each on 16 vCPUs (AMD EPYC, Intel Xeon, Intel Xeon 6975P-C).", "RPBE points that settle a minimum, and its search for lower states, in the DFT code, 4 runs (81 atoms): 476 to 1,095 s each on 16 vCPUs (AMD EPYC, Intel Xeon, Intel Xeon 6975P-C).", "RPBE single points that steer the search in the DFT code, 3 runs (81 atoms): 90 to 404 s each on 16 vCPUs (AMD EPYC, Intel Xeon)."]}